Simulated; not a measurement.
{"formula": "SmCrO3", "space_group": "Pnma", "property": "the elastic constants, and the bulk, shear and Young's moduli, in HSE06", "method": {"name": "small strains in HSE06, starting from the crystal as relaxed in HSE06", "program": "dft", "run_in": "HSE06", "as_run": ["The DFT code strained the relaxed crystal in HSE06. Its stresses aren't corrected for its coarse k-mesh, since we make no such correction for a magnetic insulator."], "in_general": "The crystal is relaxed in HSE06, with D3 dispersion if its ground state is in HSE06+D3 or has layers, chains or molecules, and strained slightly along each independent direction, in its magnetic order. Each cell's atoms are relaxed on a coarse k-mesh, and r²SCAN's change of stress on a fine one corrects for that, except in magnetic, correlated or nearly gapless insulators. The moduli are Hill's means at 0 K. The DFT code relaxes the crystal and each strained cell's atoms, and gives the stresses. Our own scripts combine them and fit the constants.", "caveats": ["Our PAW files hold the 4f electrons of Sm in the core, as those of a trivalent ion, so its 4f moments and levels are left out unless a method treats that shell by name."]}, "notes": ["The DFT code strained the relaxed crystal in HSE06. Its stresses aren't corrected for its coarse k-mesh, since we make no such correction for a magnetic insulator."], "structure": {"cell": {"a": 5.522, "b": 7.626, "c": 5.336}, "sites": [["Sm", "4c", 0.0564, 0.25, 0.4861], ["Cr", "4a", 0, 0, 0], ["O", "4c", 0.4745, 0.25, 0.5899], ["O", "8d", 0.2052, 0.5473, 0.703]], "relaxed_in": "HSE06", "starting_structure": "a calculated one from the Materials Project"}, "values": {"bulk_modulus_in_HSE06_in_GPa": 203, "shear_modulus_in_HSE06_in_GPa": 105, "Young's_modulus_in_HSE06_in_GPa": 269}, "notes_on_the_results": {"notes": ["Elastic constants in GPa (atoms relaxed under strains of about 1%, x along a and y in the plane of a and b): C₁₁ = 298, C₁₂ = 123, C₁₃ = 165, C₂₂ = 365, C₂₃ = 129, C₃₃ = 330, C₄₄ = 100, C₅₅ = 121, C₆₆ = 121.", "A polycrystal, by Hill's mean: bulk modulus 203 GPa, shear modulus 105 GPa, Young's modulus 269 GPa, Poisson's ratio 0.28."]}, "run_times": {"this_calculation": ["HSE06 relaxation in a fixed cell for the elastic constants, 7 runs (20 atoms, 24 k-points, spin-polarised): from 4.2 min (3 steps) to 16 min (7 steps) on 16 vCPUs, summing to 74 min."]}}